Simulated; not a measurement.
{"formula": "VRhPt", "space_group": "C2/m", "property": "orbital make-up of the electronic states", "method": {"name": "r²SCAN, with Löwdin's projections of the states", "program": "our DFT code", "known_error": "In our tests on 61 crystals, our DFT code and VASP agreed within 0.05 eV on a centre and 1 point on a share nine times in ten, but another choice of orbitals often changes a share by 10 to 60% of itself, and typically moves a centre by 0.1 eV, or by 0.3 for an early metal's d and 0.7 for a metal's p."}, "notes": ["Our DFT code projects the states on free atoms' orbitals, made orthogonal by Löwdin's method, and our own script averages over energy, so counts and shares are approximate.", "A shell's centre is the mean energy of the middle 80% of its filled states, over all its element's atoms, and its marks are the means around their 10% and 90% points. Its count includes its share of the bonds, so a formally empty shell has one too.", "Energies are from the Fermi level, and states are counted down to −12 eV, or −17 for V 3d. A shell may have gaps between its marks, so its centre is a mean and needn't be a level. Weight in a distant band can pull a mark far out, and the centre too.", "Densities of states are of both spins, and are converged to about 5%, except beside narrow peaks and in dips. Those at the Fermi level are averaged over about 0.1 eV, so beside a steep edge they take in its tail.", "The rest of the states lies in shells that aren't named, such as most elements' outer s, or in no orbital, as between the atoms. Most metals' empty p shells aren't projected on, so their neighbours' counts and shares take in part of that weight.", "These states are calculated without spin–orbit coupling, which would split Pt 5d."], "caution": "The crystal's structure or ground state is in some doubt; see the notes after the results.", "values": {"filled_shells": {"V 3d": {"electrons_per_atom": 3.8, "centre_eV": -2.36, "lower_mark_eV": -5.4, "upper_mark_eV": -0.4}, "Rh 4d": {"electrons_per_atom": 8.2, "centre_eV": -3.08, "lower_mark_eV": -5.3, "upper_mark_eV": -0.9}, "Pt 5d": {"electrons_per_atom": 8.9, "centre_eV": -4.05, "lower_mark_eV": -6.0, "upper_mark_eV": -1.7}}, "states_at_the_fermi_level_per_eV_per_atom": 0.57, "mean_states_per_eV_per_atom_in_ranges_from_the_fermi_level": {"−1.5 to 0 eV": 0.92, "−0.3 to 0 eV": 0.73, "0 to 0.3 eV": 0.6, "0 to 1.5 eV": 1.06}, "shares_at_the_fermi_level_percent": {"V 3d": 46, "Rh 4d": 33, "Pt 5d": 12, "the rest": 9}, "states_at_the_fermi_level_per_eV_per_atom_of_its_element": {"V 3d": 0.77, "Rh 4d": 0.56, "Pt 5d": 0.2}}, "structure": {"cell": {"a": 13.914, "b": 2.746, "c": 4.528, "beta": 102.01}, "sites": [["V", "4i", 0.1043, 0, 0.3101], ["Rh", "4i", 0.2485, 0, 0.7523], ["Pt", "4i", 0.4371, 0, 0.2164]], "relaxed_in": "r²SCAN", "starting_structure": "a calculated one from the Alexandria database"}, "ground_state": {"method": "r²SCAN", "program": "our DFT code", "energy_above_hull_meV_per_atom": 26, "magnetic_order": "antiferromagnetic"}, "notes_on_the_results": {"notes": ["Within 1.5 eV of the Fermi level the density of states, per eV and atom and averaged over about 0.1 eV, is highest (1.55) at +0.95 eV. Within 1.5 eV of the Fermi level it is lowest (0.54) at +0.10 eV.", "The remaining notes are on the crystal's structure and ground state.", "Only some starts reach its moments, and DFT often gives such a metal moments that the real one lacks, so this one's may not be real."]}, "run_times": {"this_property": ["Our DFT code, r²SCAN single point with density of states (6 atoms, 1,352 k-points, 8,640-point k-mesh for the density of states, spin-polarised): 4.5 min on 16 vCPUs (AMD EPYC)."]}}